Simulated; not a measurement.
{"fragment": "CH3CHCH", "formula": "C3H5", "face": "NiSi(010)", "about": "Part of a network of reactions for the thermal atomic layer deposition of NiSi on itself. The slab was cut from the crystal at rev-vdW-DF2's lattice (a = 5.156, b = 3.364, c = 5.600 Å), and is 6.7 Å thick, with its lowest 40% of atoms held and Ni and Si outermost. In rev-vdW-DF2 its surface energy is 16% above that of the lowest face that was tried, (111), at chemical potentials midway between those of the film's equilibria with its two neighbouring solids. In rev-vdW-DF2's tests of this slab with Cl, CO and an adatom, a finer k-mesh than the energies' moved an energy of adsorption by up to 0.01 eV (0.9%), a wider cell (where the site was the same) by 0.05 eV (3.9%), and more held layers by 0.03 eV (2.3%), where the percentages are of those energies' mean size. Large adsorbates in the wide cell also shift the top atoms sideways, by up to 0.5 Å, which those tests don't cover. ", "method": "Plane-wave PAW DFT. rev-vdW-DF2 made the structures and vibrations, from starts that learned potentials proposed, and r²SCAN+rVV10, optB88-vdW and RPBE are single points on those structures. optB88-vdW is close kin to rev-vdW-DF2, so their agreement shows little, and RPBE has no dispersion, so it binds large fragments too weakly. A star marks what is adsorbed. Each fragment is alone in its cell on a clean face, where a film that grows is crowded and rough. Energies are electronic, with no zero-point energy unless they say so. The slab is Ni40Si40, with its lowest 32 atoms held, in a cell of 1.16 nm² by 22.5 Å, with a dipole correction. Its k-mesh is 2×2 shifted for structures and 3×3 shifted for energies, which are extrapolated from a Gaussian smearing of 0.2 eV. Each energy had a search for lower electronic states. rev-vdW-DF2's also tested for a magnet, and the other methods have spin only where it found one. Free molecules and solids were relaxed in rev-vdW-DF2 too, in cells and meshes of their own, and each method has one cutoff for them and the slab. Atoms count as bonded within 1.22 times the sum of their covalent radii plus 0.1 Å, and hollows of different stacking aren't told apart. Wavenumbers are with the slab held still, so by the reduced mass the stretch of a bond to one of its atoms is too low, by up to about half where that atom is much the lighter.", "search": "The learned potential PET-MAD relaxed 112 starts, which were made by docking it at random sites. It then tried 64 changes to the lowest. Another learned potential relaxed 144 more starts. DFT relaxed 5 of the proposed structures.", "known_errors": ["Against 9 binding energies of H, O and small molecules on Ru, Rh and Ir, derived from measurements, the mean absolute error was 0.33 eV (29% of the mean size) in rev-vdW-DF2, 0.49 (43%) in r²SCAN+rVV10, 0.33 (29%) in optB88-vdW and 0.29 (25%) in RPBE. In rev-vdW-DF2, all of them were too strong. RPBE's error is mostly that of NH₃ and two alkanes, which it binds too weakly or not at all. In rev-vdW-DF2, 7 differences between them of over 0.2 eV (0.61 on average) were 25% off, and 100% had the right sign. So rev-vdW-DF2 missed our pass mark (0.2 eV and 25%, with differences under 50% off and 85% right in sign). Trends between faces are barely tested. No measured case had a halogen, a precursor or a large ligand, or was on Mo or a compound.", "A random 75 early fragments were searched again, about three times as hard and from another seed. In rev-vdW-DF2 that found a state over 0.1 eV lower (3% of a mean formation energy) in 6 of them, by at most 0.8 eV. The larger ones among them had had about 50 to 65 starts on PET-MAD, where later ones have 112."], "formation_energy_eV": {"reaction": "3 CH4(g) → CH3CHCH* + 3.5 H2(g)", "rev-vdW-DF2": 1.84, "r²SCAN+rVV10": 1.9, "optB88-vdW": 1.85, "RPBE": 2.87, "range": "1.03 eV, 49% of their mean size (0.06 eV without RPBE)", "signs": "agree"}, "in_rev-vdW-DF2": {"bonded": "C to 1 Ni and 2 Si; C to 1 Si", "bonds_to_the_slab_Å": {"C1–Si(s)": [1.88, 2.25], "C1–Ni(s)": [2.28], "C3–Si(s)": [1.92]}, "own_bonds_Å": {"C1–H2": 1.11, "C1–C3": 1.51, "C3–H4": 1.1, "C3–C5": 1.52, "C5–H6": 1.1, "C5–H7": 1.1, "C5–H8": 1.1}, "bader_charge_e": -1.39, "bader_charges_e": {"C1": -0.95, "H2": 0.05, "C3": -0.56, "H4": 0.01, "C5": 0.04, "H6": 0.0, "H7": 0.01, "H8": 0.0}, "work_function_eV": {"clean": 5.01, "with_it": 4.67}, "d_band_centre_of_the_bonded_atoms_when_clean_eV": -1.77, "largest_move_of_a_slab_atom_Å": 0.18, "poses_and_their_eV_above_it_on_the_structures_mesh": [["C to 1 Ni and 2 Si; C to 1 Si", 0.0], ["C to 1 Ni and 2 Si; C to 1 Si", 0.07], ["C to 1 Ni and 1 Si; C to 1 Si", 0.07], ["C to 1 Ni and 1 Si; C to 1 Si", 0.14], ["C to 2 Si; C to 1 Ni", 0.4]], "structure_Å": "C1 0.00 0.00 1.05; H2 0.73 0.69 1.54; C3 -0.19 -1.33 1.74; H4 -1.25 -1.63 1.83; C5 0.59 -1.55 3.02; H6 1.66 -1.33 2.87; H7 0.51 -2.60 3.35; H8 0.21 -0.90 3.82; Si(s) 0.63 -1.94 0.11; Si(s) -1.38 0.80 0.06; Ni(s) 1.98 -0.07 -0.08"}, "run_times": ["a search for a fragment's poses with the learned potential PET-MAD (88 atoms): 332 s on 16 vCPUs (Intel Xeon).", "relaxations with a learned potential, and not DFT (88 atoms): 20 s on one shared H100.", "rev-vdW-DF2 relaxation of a slab, 6 runs (80 to 88 atoms): 40 to 187 s each on 16 vCPUs (AMD EPYC, Intel Xeon).", "rev-vdW-DF2 single point on a slab, with a search for lower electronic states, 4 runs (80 to 88 atoms): 25 to 387 s each on 16 vCPUs (AMD EPYC, Intel Xeon).", "r²SCAN+rVV10 single point on a slab, with a search for lower electronic states, 2 runs (80 to 88 atoms): 243 to 279 s each on 16 vCPUs (Intel Xeon).", "optB88-vdW single point on a slab, with a search for lower electronic states, 2 runs (80 to 88 atoms): 48 to 62 s each on 16 vCPUs (AMD EPYC, Intel Xeon).", "RPBE single point on a slab, with a search for lower electronic states, 2 runs (80 to 88 atoms): 28 to 56 s each on 16 vCPUs (AMD EPYC).", "rev-vdW-DF2 force constants of an adsorbate by finite differences in the DFT code, 2 runs (88 atoms): 483 to 751 s each on 16 vCPUs (Intel Xeon)."]}